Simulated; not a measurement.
{"formula": "Na3CoO2", "space_group": "P4_2/mnm", "property": "effective masses", "method": {"name": "r²SCAN without spin–orbit coupling or phonons, as the bare bands' conductivity masses, averaged over each edge's carriers at 300 K", "program": "The DFT code and BoltzTraP2 26.3.1", "known_error": "We have no test on magnets or on bands as narrow as its holes', whose masses depend strongly on the functional, and whose real carriers often hop as small polarons."}, "notes": ["A carrier's mass is the harmonic mean over directions.", "The distance to the next band is the least at one k-point, among the states within 0.1 eV of the edge.", "The moments are held in their order, which a real crystal may have lost at 300 K. Another order, even of nearly the same energy, can halve or double a heavy mass.", "Values are capped at 50 mₑ. A heavier mass is only rough, and the interpolation's noise can make it far too light.", "The remaining notes are on the crystal's structure and ground state.", "r²SCAN can choose the wrong magnetic order, or give one to a crystal that really has none.", "r²SCAN puts the magnetic metals Cr, Fe and Co too low in energy beside many of their compounds, so this crystal's energy above the hull may be too high."], "caution": "Some of these results are doubtful; see the notes after them.", "structure": {"cell": {"a": 9.319, "c": 4.62}, "sites": [["Na", "4f", 0.1409, 0.1409, 0], ["Na", "8i", 0.1577, 0.4729, 0], ["Co", "4g", 0.1781, 0.8219, 0], ["O", "8i", 0.0404, 0.6939, 0]], "relaxed_in": "r²SCAN", "starting_structure": "a calculated one from the Materials Project"}, "values": {"electron_mass_mₑ": 1.4, "electron_masses_by_direction_mₑ": {"in the ab plane": 1.2, "along c": 2.0}, "electron_density_of_states_mass_mₑ": 1.4, "effective_density_of_conduction_states_at_300_K_per_cm3": 4.2e+19, "distance_to_the_next_conduction_band_of_its_spin_eV": 0.25, "hole_mass_mₑ": "over 50", "hole_masses_by_direction_mₑ": {"in the ab plane": "over 50", "along c": "over 50"}, "hole_density_of_states_mass_mₑ": 33, "effective_density_of_valence_states_at_300_K_per_cm3": 4.8e+21, "distance_to_the_next_valence_band_of_its_spin_eV": 0.0}, "ground_state": {"method": "r²SCAN", "program": "dft", "energy_above_hull_meV_per_atom": 2, "magnetic_order": "antiferromagnetic"}, "notes_on_the_results": {"notes": ["Holes: 210 mₑ in the ab plane and 93 along c, with a harmonic mean of 150. Their density-of-states mass, with all bands and valleys, is 33.4 mₑ. At the edge's own wavevector, the next band of its spin lies 0.03 eV lower. Among the states within 0.1 eV of the edge, that vertical distance falls to zero.", "The gap of these bands, 1.33 eV, is well under HSE06's, 2.66, but HSE06 can overstate the gaps of such compounds, so either may be the nearer.", "The magnetic cell is twice as large as the crystal's primitive cell. That folds the bands, so the next band can be the same one, brought from another wavevector.", "The remaining notes are on the crystal's structure and ground state.", "Learned potentials relaxed some other structures of this formula and put them higher, and DFT didn't calculate them, so one may still be lower.", "Without a U, the gap in r²SCAN of a compound with moments on an open d shell can be several times too narrow."]}, "run_times": {"this_property": ["r²SCAN single point with band energies, 7 runs (48 atoms, 45 k-points, spin-polarised): from 99 s (bands at 17 k-points) to 7.0 min (bands at 160 k-points) on 16 vCPUs (AMD EPYC), summing to 35 min.", "BoltzTraP2, band interpolation and Boltzmann transport (48 atoms, 24 bands, 149 irreducible k-points): 5 s on 4 vCPUs (Intel Xeon).", "Together these used 9.3 vCPU-hours."]}}